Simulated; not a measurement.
{"formula": "CaAcPH2", "space_group": "Cmcm", "property": "relaxed structure and formation energy", "method": {"name": "r²SCAN", "program": "dft", "known_error": "On compounds other than oxides and halides in our tests, it missed measured formation enthalpies by 0.06 eV per atom and volumes by 1.6% on average."}, "notes": ["A learned potential took the relaxation's first steps, and DFT finished it. No distortion of lower symmetry was looked for, except any that an order of spins or orbitals brings, so the crystal may be unstable against one.", "The values with spin–orbit coupling rest on a further run, with no atom moved. All the others leave it out.", "The hull is built from a list of measured and predicted phases of these elements, in the same method. Most of those were relaxed by a learned potential and then loosely by DFT, which in a few left the potential's cell as it was.", "The formation energy leaves out zero-point energy, which matters with so much hydrogen.", "The formation energy is relative to fcc Ca, fcc Ac, black P (measured enthalpies usually start from red P or else from white P, which lies higher) and H₂ molecules.", "Our list of phases has no other structure of this formula, so none was compared.", "Actinium has no stable isotope, so this crystal is radioactive."], "values": {"formation_energy_eV_per_atom": -1.083, "energy_above_hull_meV_per_atom": 21, "cohesive_energy_eV_per_atom": 3.82, "band_gap_eV": 0.99, "gap_is_direct": false, "least_direct_gap_eV": 1.13, "density_g_per_cm3": 5.27, "volume_Å3_per_atom": 18.92, "magnetic_order": "none", "formation_energy_with_spin_orbit_eV_per_atom": -1.082, "band_gap_with_spin_orbit_eV": 0.99, "least_direct_gap_with_spin_orbit_eV": 1.13, "dimensions_of_bonding": 3, "is_polar": false, "nearest_neighbours_Å": {"Ca–H": 2.28, "Ac–H": 2.56, "Ca–P": 2.91}, "neighbours": {"Ca": "2 H at 2.28 Å (180° apart) and 4 P at 2.91 Å [CaH₂P₄ octahedron, angles 84 to 96°]", "Ac": "6 H (4 at 2.56 and 2 at 2.61 Å) and 3 P (2 at 3.19 and 1 at 3.58 Å, the nearest two 80° apart)", "P": "4 Ca at 2.91 Å and 3 Ac (2 at 3.19 and 1 at 3.58 Å)", "H": "1 Ca at 2.28 Å and 3 Ac (2 at 2.56 and 1 at 2.61 Å)"}, "shortest_distances_of_other_pairs_Å": {"Ca–Ac": 3.71, "Ca–Ca": 3.82}, "lowest_mixture_of_other_formulas": [{"formula": "CaH2", "space_group": "Pnma", "share_of_atoms": 0.6, "formation_energy_eV_per_atom": -0.673, "structure_is_from": "the Materials Project"}, {"formula": "AcP", "space_group": "Fm-3m", "share_of_atoms": 0.4, "formation_energy_eV_per_atom": -1.75, "structure_is_by_analogy": true}], "energy_above_that_mixture_meV_per_atom": 21}, "structure": {"cell": {"a": 4.113, "b": 12.03, "c": 7.648}, "sites": [["Ca", "4a", 0, 0, 0], ["Ac", "4c", 0, 0.2646, 0.25], ["P", "4c", 0, 0.5622, 0.25], ["H", "8f", 0, 0.1848, 0.5677]], "relaxed_in": "r²SCAN", "before_relaxation": {"source": "a calculated one from the Alexandria database", "space_group": "Cmcm", "cell": {"a": 4.119, "b": 12.043, "c": 7.572}, "sites": [["Ca", "4a", 0, 0, 0], ["Ac", "4c", 0, 0.2657, 0.25], ["P", "4c", 0, 0.5648, 0.25], ["H", "8f", 0, 0.185, 0.5676]]}}, "notes_on_the_results": {"notes": ["Through its 4 P and 2 H, Ca shares faces with 2 Ac, edges with 4 Ca and 4 Ac, and corners with 4 Ca (Ca–P–Ca 150°) and 4 Ac. Through its 3 P and 6 H, Ac shares faces with 2 Ca and 2 Ac, edges with 4 Ca and 4 Ac, and corners with 4 Ca and 4 Ac.", "No moments survive from a start with parallel spins.", "The band gap is indirect, from the zone-boundary point k = (0, 1, 0) to Γ. The least direct gap lies at the zone-boundary point k = (0, 1, 0). Here k is in the reciprocal axes of the conventional cell.", "At its size, the gap in r²SCAN is typically 20 to 40% too narrow, by our tests, and can be under half the real one."]}, "run_times": {"relaxation_and_ground_state": ["The learned potential PET-MAD, first guess at the structure, which DFT may not use (10 atoms): 10 s on 4 vCPUs (AMD EPYC).", "r²SCAN single point, 4 runs (10 atoms): from 7 s (45 k-points) to 26 s (48 k-points, spin-polarised) on 4 vCPUs (Intel Xeon), summing to 74 s.", "r²SCAN relaxation, 2 runs (10 atoms): 43 s (96 k-points, 4 steps) and 45 s (48 k-points, 6 steps) on 4 vCPUs (Intel Xeon).", "r²SCAN single point with band energies, 2 runs (10 atoms, 48 k-points): 9 s (bands at 8 k-points) and 19 s (bands at 77 k-points) on 4 vCPUs (Intel Xeon).", "r²SCAN+SOC single point with band energies (10 atoms, 45 k-points, bands at 10 k-points): 17 s on 16 vCPUs (Intel Xeon).", "Together these used 18 vCPU-minutes."]}}